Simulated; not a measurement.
{"formula": "BaSr5Ca6", "space_group": "C2/m", "property": "Bader charges", "method": {"name": "r²SCAN, with Bader's analysis of the density", "program": "our DFT code", "known_error": "In our tests on over 100 crystals, our DFT code's and VASP's mean charges of an element differed by 0.01 e in the median, and by about 0.3 e at most, in perchlorates, where our DFT code's match a calculation with all the electrons."}, "notes": ["Sites are numbered by element in the order of the structure's list, and are given only where an element's atoms differ by 0.05 e or more.", "A Bader charge is not an oxidation state: in a salt it's usually smaller, and in an alloy it also counts how the atoms share the space.", "Our own script averages the atoms' charges, and gives any maximum of the density on a bond between two like atoms of a non-metal or metalloid to those atoms."], "caution": "Some of these results are doubtful; see the notes after them.", "values": {"mean_charges_e": null}, "structure": {"cell": {"a": 7.151, "b": 12.395, "c": 13.887, "beta": 99.94}, "sites": [["Ba", "2a", 0, 0, 0], ["Sr", "2d", 0, 0.5, 0.5], ["Sr", "4g", 0, 0.3334, 0], ["Sr", "4h", 0, 0.1668, 0.5], ["Ca", "4i", 0.2522, 0, 0.7487], ["Ca", "8j", 0.2484, 0.3321, 0.7487]], "relaxed_in": "r²SCAN", "starting_structure": "a calculated one from the Alexandria database"}, "ground_state": {"method": "r²SCAN", "program": "our DFT code", "energy_above_hull_meV_per_atom": 31, "magnetic_order": "antiferromagnetic"}, "notes_on_the_results": {"notes": ["A run for this analysis departs from the ground state's: a moment differs by 0.48 μB. So one of the two isn't converged, or they are in different states. For that reason its figures, which follow, don't count as the crystal's values.", "Bader charges, in e, as each element's mean: Ba +0.36, Sr +0.55 and Ca −0.52.", "Where an element's atoms differ, their charges by site are: Sr1 +0.59, Sr2 +0.48 and Sr3 +0.60.", "The atoms' regions have mean volumes, in Å³, of: Ba 48.6, Sr 40.3 and Ca 59.4.", "The remaining notes are on the crystal's structure and ground state.", "DFT often gives a metal weak moments that the real one lacks, so this one's may not be real."]}, "run_times": {"this_property": ["Our DFT code, r²SCAN single point with Bader charges (24 atoms, 80 k-points, spin-polarised): 12 min on 16 vCPUs (AMD EPYC)."]}}